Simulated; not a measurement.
{"formula": "Ba3SrPt8", "space_group": "R3m", "property": "Bader charges", "method": {"name": "r²SCAN, with Bader's analysis of the density", "program": "our DFT code", "known_error": "In our tests on over 100 crystals, our DFT code's and VASP's mean charges of an element differed by 0.01 e in the median, and by about 0.3 e at most, in perchlorates, where our DFT code's match a calculation with all the electrons."}, "notes": ["A Bader charge is not an oxidation state: in a salt it's usually smaller, and in an alloy it also counts how the atoms share the space.", "Our own script averages the atoms' charges, and gives any maximum of the density on a bond between two like atoms of a non-metal or metalloid to those atoms.", "Electrons between the atoms, as in an electride, count as an atom's unless the density has a maximum there.", "The values leave out spin–orbit coupling."], "structure": {"cell": {"a": 5.621, "c": 27.524}, "sites": [["Ba", "3a", 0, 0, 0], ["Ba", "3a", 0, 0, 0.1251], ["Ba", "3a", 0, 0, 0.5], ["Sr", "3a", 0, 0, 0.6249], ["Pt", "3a", 0, 0, 0.3122], ["Pt", "3a", 0, 0, 0.8127], ["Pt", "9b", 0.1661, 0.8339, 0.8972], ["Pt", "9b", 0.1676, 0.8324, 0.3944]], "relaxed_in": "r²SCAN", "starting_structure": "a calculated one from the Alexandria database"}, "values": {"mean_charges_e": {"Ba": 1.24, "Sr": 1.4, "Pt": -0.64}, "mean_basin_volumes_Å3": {"Ba": 21.6, "Sr": 16.7, "Pt": 21.2}}, "ground_state": {"method": "r²SCAN", "program": "our DFT code", "energy_above_hull_meV_per_atom": 6, "magnetic_order": "none"}, "run_times": {"this_property": ["Our DFT code, r²SCAN single point with Bader charges (12 atoms, 392 k-points): 74 s on 4 vCPUs (AMD EPYC)."]}}